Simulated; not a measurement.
{"formula": "Sr4Bi2S", "space_group": "I4/mmm", "property": "Bader charges", "method": {"name": "r²SCAN+rVV10, with Bader's analysis of the density", "program": "our DFT code", "known_error": "In our tests on over 100 crystals, our DFT code's and VASP's mean charges of an element differed by 0.01 e in the median, and by about 0.3 e at most, in perchlorates, where our DFT code's match a calculation with all the electrons."}, "notes": ["Sites are numbered by element in the order of the structure's list, and are given only where an element's atoms differ by 0.05 e or more.", "A Bader charge is not an oxidation state: in a salt it's usually smaller, and in an alloy it also counts how the atoms share the space.", "Our own script averages the atoms' charges, and gives any maximum of the density on a bond between two like atoms of a non-metal or metalloid to those atoms.", "The values leave out spin–orbit coupling.", "The remaining notes are on the crystal's structure and ground state.", "The ground state's two gaps alone don't show whether spin–orbit coupling has inverted the bands.", "Without spin–orbit coupling, the gap in r²SCAN+rVV10 of a compound of Pb, Bi or Po can be far wider than the real one, as it is in PbTe and Bi₂Te₃.", "With spin–orbit coupling a gap in r²SCAN+rVV10 is usually too narrow, unless the bands are inverted, so it needn't be nearer the real one than the gap without."], "structure": {"cell": {"a": 5.476, "c": 17.468}, "sites": [["Sr", "4c", 0, 0.5, 0], ["Sr", "4e", 0, 0, 0.1757], ["Bi", "4e", 0, 0, 0.3661], ["S", "2a", 0, 0, 0]], "relaxed_in": "r²SCAN+rVV10", "starting_structure": "a calculated one from the Open Quantum Materials Database"}, "values": {"mean_charges_e": {"Sr": 1.42, "Bi": -2.05, "S": -1.57}, "charges_of_unlike_sites_e": {"Sr1": 1.39, "Sr2": 1.45}, "mean_basin_volumes_Å3": {"Sr": 22.6, "Bi": 70.5, "S": 30.6}}, "ground_state": {"method": "r²SCAN+rVV10", "program": "our DFT code", "energy_above_hull_meV_per_atom": 77, "magnetic_order": "none"}, "run_times": {"this_property": ["Our DFT code, r²SCAN+rVV10 single point with Bader charges (7 atoms, 147 k-points): 17 s on 4 vCPUs (AMD EPYC)."]}}